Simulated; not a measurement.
{"formula": "Ti6CuSb2", "space_group": "P-62m", "property": "Bader charges", "method": {"name": "r²SCAN, with Bader's analysis of the density", "program": "our DFT code", "known_error": "In our tests on over 100 crystals, our DFT code's and VASP's mean charges of an element differed by 0.01 e in the median, and by about 0.3 e at most, in perchlorates, where our DFT code's match a calculation with all the electrons."}, "notes": ["A Bader charge is not an oxidation state: in a salt it's usually smaller, and in an alloy it also counts how the atoms share the space.", "Our own script averages the atoms' charges, and gives any maximum of the density on a bond between two like atoms of a non-metal or metalloid to those atoms.", "Electrons between the atoms, as in an electride, count as an atom's unless the density has a maximum there.", "The values leave out spin–orbit coupling."], "caution": "The crystal's structure or ground state is in some doubt; see the notes after the results.", "values": {"mean_charges_e": {"Ti": 1.0, "Cu": -2.25, "Sb": -1.89}, "mean_basin_volumes_Å3": {"Ti": 13.0, "Cu": 21.6, "Sb": 29.7}}, "structure": {"cell": {"a": 7.195, "c": 3.543}, "sites": [["Ti", "3f", 0.3951, 0, 0], ["Ti", "3g", 0.7608, 0, 0.5], ["Cu", "1a", 0, 0, 0], ["Sb", "2d", "1/3", "2/3", 0.5]], "relaxed_in": "r²SCAN", "starting_structure": "a calculated one from the Open Quantum Materials Database"}, "ground_state": {"method": "r²SCAN", "program": "our DFT code", "energy_above_hull_meV_per_atom": 22, "magnetic_order": "antiferromagnetic", "kind_of_order_is_decided_in_this_method": false}, "notes_on_the_results": {"notes": ["The remaining notes are on the crystal's structure and ground state.", "The magnetic order is undecided, since the lowest states are too close to rank with confidence. Only some starts reach its moments, and DFT often gives such a metal moments that the real one lacks, so this one's may not be real."]}, "run_times": {"this_property": ["Our DFT code, r²SCAN single point with Bader charges (18 atoms, 512 k-points, spin-polarised): 3.9 min on 16 vCPUs (AMD EPYC)."]}}